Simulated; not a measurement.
{"formula": "Ta2MnB2", "space_group": "Immm", "property": "relaxed structure and formation energy", "method": {"name": "r²SCAN", "program": "dft", "known_error": "On magnetic metals in our tests, it missed measured formation enthalpies by 0.08 eV per atom and volumes by 2% on average. Its competing phases and elements may have used any of our builds. Put on one zero, their energies agreed within 0.13 meV per atom in nine of ten, but about one magnetic run in fifty ended in another state."}, "notes": ["A learned potential took the relaxation's first steps, and DFT finished it. No distortion of lower symmetry was looked for, except any that an order of spins or orbitals brings, so the crystal may be unstable against one.", "The values with spin–orbit coupling rest on a further run, with no atom moved and the spins started along c. All the others leave it out.", "The hull is built from a list of measured and predicted phases of these elements, in the same method. Most of those were relaxed by a learned potential and then loosely by DFT, which in a few left the potential's cell as it was.", "In our tests the cohesive energies of 22 transition metals missed by 0.4 eV per atom on average, and a compound carries its elements' errors in proportion.", "The states at the Fermi level are averaged over about 0.1 eV.", "The formation energy is relative to bcc Ta, antiferromagnetic δ-Mn (lower in r²SCAN than its usual form) and α-rhombohedral B.", "r²SCAN can give a metal moments that are too large, or that the real one lacks, and can choose the wrong order."], "caution": "Some of these results are doubtful; see the notes after them.", "structure": {"cell": {"a": 3.274, "b": 4.764, "c": 7.256}, "sites": [["Ta", "4i", 0, 0, 0.2915], ["Mn", "2b", 0, 0.5, 0.5], ["B", "4g", 0, 0.3061, 0]], "relaxed_in": "r²SCAN", "before_relaxation": {"source": "a guess, made by putting other elements into a known structure and scaling its cell", "space_group": "Immm", "cell": {"a": 3.282, "b": 4.705, "c": 7.333}, "sites": [["Ta", "4i", 0, 0, 0.2937], ["Mn", "2b", 0, 0.5, 0.5], ["B", "4g", 0, 0.303, 0]]}}, "values": {"formation_energy_eV_per_atom": -0.666, "energy_above_hull_meV_per_atom": 42, "cohesive_energy_eV_per_atom": 6.97, "band_gap_eV": 0.0, "states_at_fermi_level_per_eV_per_atom": 0.45, "unenhanced_sommerfeld_coefficient_mJ_per_K2_per_mol_of_atoms": 1.05, "density_g_per_cm3": 12.87, "volume_Å3_per_atom": 11.32, "magnetic_order": "antiferromagnetic", "kind_of_order_is_decided_in_this_method": true, "net_moment_μB_per_formula_unit": 0.0, "formation_energy_with_spin_orbit_eV_per_atom": -0.668, "band_gap_with_spin_orbit_eV": 0.0, "states_at_fermi_level_with_spin_orbit_per_eV_per_atom": 0.44, "dimensions_of_bonding": 3, "is_polar": false, "nearest_neighbours_Å": {"B–B": 1.85, "Mn–B": 2.19, "Ta–B": 2.41}, "neighbours": {"Ta": "6 B (4 at 2.41 and 2 at 2.57 Å), 4 Mn (2 at 2.67 and 2 at 2.82 Å) and 7 Ta (4 at 2.95, 1 at 3.03 and 2 at 3.27 Å)", "Mn": "4 B at 2.19 Å and 8 Ta (4 at 2.67 and 4 at 2.82 Å)", "B": "1 B at 1.85 Å, 2 Mn at 2.19 Å and 6 Ta (4 at 2.41 and 2 at 2.57 Å)"}, "shortest_distances_of_other_pairs_Å": {"Mn–Mn": 3.27}, "lowest_mixture_of_other_formulas": [{"formula": "TaB", "space_group": "Cmcm", "share_of_atoms": 0.8, "formation_energy_eV_per_atom": -0.884, "structure_is_from": "the Materials Project"}, {"formula": "Mn", "share_of_atoms": 0.2}], "energy_above_that_mixture_meV_per_atom": 42}, "notes_on_the_results": {"notes": ["Another structure of this formula, one built by analogy with a form of Ta₂CrB₂, in space group P4/mbm, lies 32 meV per atom below the crystal. That structure has a formation energy of −0.697 eV per atom and 11.2 Å³ per atom, and is listed with 10 atoms in its primitive cell. On its own mesh of k-points, that structure's gap is zero in r²SCAN.", "Against the structure on which the magnetic orders were first compared, the lowest one's relaxation strains the crystal by up to 1.1%."]}, "run_times": {"relaxation_and_ground_state": ["The learned potential PET-OMat, first guess at the structure, which DFT may not use (5 atoms): 9 s on 4 vCPUs (AMD EPYC).", "r²SCAN single point, 11 runs: from 8 s (5 atoms, 768 k-points, light settings) to 40 s (5 atoms, 1,600 k-points, spin-polarised) on 4 vCPUs (Intel Xeon), summing to 3.7 min.", "r²SCAN single point, 11 runs (spin-polarised): from 7 s (10 atoms, 384 k-points, light settings) to 46 s (20 atoms, 256 k-points, light settings) on 16 vCPUs, summing to 3.1 min.", "r²SCAN relaxation, 6 runs (spin-polarised): from 7 s (5 atoms, 675 k-points, 6 steps) to 19 s (5 atoms, 648 k-points, 7 steps) on 16 vCPUs, summing to 76 s.", "r²SCAN single point with band energies (10 atoms, 800 k-points, bands at 332 k-points, spin-polarised): 20 s on 16 vCPUs (Intel Xeon).", "r²SCAN single point with density of states (10 atoms, 144 k-points, 1,152-point k-mesh for the density of states, spin-polarised): 9 s on 16 vCPUs (AMD EPYC).", "r²SCAN+SOC single point with density of states (10 atoms, 144 k-points, 1,152-point k-mesh for the density of states): 25 s on 16 vCPUs (Intel Xeon).", "Together these used 1.7 vCPU-hours."]}}